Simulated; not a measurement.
{"formula": "Na8CmO6", "space_group": "P-1", "property": "refractive index and optical absorption", "method": {"name": "r²SCAN by independent particles, moved to HSE06's gap, without excitons, local fields, phonons or spin–orbit coupling", "program": "dft", "known_error": "We have no test on magnets, and in our tests on 54 other crystals with direct gaps over 1.2 eV, it missed the refractive index measured below the gap by 3% on average."}, "notes": ["Spin–orbit coupling, which is left out, narrows the band gap by an estimated 0.13 eV, and may move the onsets by as much.", "The onsets share the error of HSE06's gap. We have no test on such magnets, and in our tests on four magnetic dioxides of actinides HSE06 missed the measured gap by 0.3 eV on average.", "Coordinates of k are in the reciprocal axes of the conventional cell.", "The remaining notes are on the crystal's structure and ground state.", "Nearly all the compounds of Cm from which the hull is built are copies of like elements' compounds, so a missing competing phase is likelier than usual.", "A partly filled 5f shell has several states in r²SCAN, and a calculation can end in one that is up to 0.1 eV per atom above the lowest, with another gap and another ranking of the magnetic orders. An order of the 5f electrons can distort a crystal far more here than it really does: in our tests it strained a cubic one by 3.5%.", "The ground state's moments on curium are the spins alone, without the orbital moments that spin–orbit coupling brings. The real moments on curium, and their order, may be quite different, or they may vanish.", "r²SCAN puts the filled 5f levels of curium too high and the empty ones too low, so the real gap may be much wider than r²SCAN's, as it was by 1.5 to 2 eV in our tests of three dioxides.", "With spin–orbit coupling a gap in r²SCAN is usually too narrow, so it needn't be nearer the real one than the gap without.", "r²SCAN can choose the wrong magnetic order, or give one to a crystal that really has none."], "caution": "Some of these results are doubtful; see the notes after them.", "structure": {"cell": {"a": 6.214, "b": 6.43, "c": 6.713, "alpha": 92.49, "beta": 115.31, "gamma": 117.87}, "sites": [["Na", "2i", 0.1538, 0.2448, 0.6543], ["Na", "2i", 0.2651, 0.5024, 0.3653], ["Na", "2i", 0.288, 0.6312, 0.974], ["Na", "2i", 0.4071, 0.903, 0.651], ["Cm", "1a", 0, 0, 0], ["O", "2i", 0.1126, 0.9002, 0.7647], ["O", "2i", 0.1521, 0.7732, 0.2313], ["O", "2i", 0.4606, 0.3669, 0.2212]], "relaxed_in": "r²SCAN", "starting_structure": "a guess, made by putting other elements into another crystal's structure, with its cell estimated from like compounds, by learned potentials and a fit to DFT's volumes"}, "values": {"refractive_index_at_long_wavelengths": 1.87, "electronic_permittivity": 3.49, "refractive_index_at_589_nm": 1.46, "refractive_index_at_589_nm_by_polarisation": {"at 33° from c": 1.25, "at 59° from a": 1.5, "at 45° from b": 1.62}, "birefringence_at_long_wavelengths": 0.177, "birefringence_at_589_nm": 0.372, "abbe_number": null, "onset_of_direct_absorption_at_1_per_μm_eV": 1.6, "onset_above_band_gap_eV": 0.04, "onset_of_direct_absorption_at_10_per_μm_eV": 1.73, "direct_absorption_at_589_nm_per_μm": 2.1, "efficiency_of_an_ideal_solar_cell_0.5_μm_thick_by_direct_absorption_percent": 25.1}, "ground_state": {"method": "r²SCAN", "program": "dft", "energy_above_hull_meV_per_atom": 30, "magnetic_order": "ferromagnetic"}, "notes_on_the_results": {"notes": ["Every transition is moved up by 1.16 eV, which makes the least direct gap 1.60 eV, as in HSE06. The band gap in HSE06 is 1.56 eV, and without phonons nothing is absorbed between the two.", "The transition across r²SCAN's least direct gap, at a point near k = (−0.32, 0.13, 0.36), is weak: its Kane energy 2|p|²/m is 0.05 eV, as a mean over polarisations. No transition at that point up to 3.0 eV higher has a mean Kane energy of 1 eV.", "The polarisations' onsets lie close together: their spread, from where one reaches 1 per μm to where all do, is 0.06 eV.", "Up to 9 eV, the mean ε₂, smoothed by 0.1 eV, has 6 peaks, of which the lowest in energy and the most prominent are 1.9 at 1.8 eV, 0.97 at 2.8 eV, 3.7 at 4.9 eV and 2.9 at 7.3 eV.", "Light of 589 nm lies above the direct gap, so the index there is the real part of a complex one, which we haven't tested and which can change fast with the wavelength. The mean index rises by 0.1689 from 656 to 486 nm, for an Abbe number of 2.8, which doesn't count, since the crystal absorbs at or near those wavelengths.", "Sunlight (AM1.5G) offers 26.9 mA/cm² above the band gap of 1.56 eV, of which a film 500 nm thick on a mirror, with no reflection at its front, absorbs 21.7. With only the radiative loss of a perfect absorber with that gap, a film's efficiency would be 25.1%. That is as uncertain as the absorption near the edge.", "The shift exceeds the gap that it corrects, so the strength of the absorption near the edge is uncertain. Where that absorption is strong, the index is uncertain too, even at long wavelengths. In a magnet one shift for all transitions is crude, and those within an ion's own shell, which colour many such crystals, are missing. If p, d or f levels of Cm form a band edge, spin–orbit coupling mixes them, which can brighten a weak or forbidden transition, though not one that parity forbids. r²SCAN misplaces the f levels of Cm, so the transitions from or to them are unreliable.", "The remaining notes are on the crystal's structure and ground state.", "The crystal's relaxation began in space group R-3 with 15 atoms in the primitive cell, and didn't keep that symmetry."]}, "run_times": {"this_property": ["HSE06 single point with band energies, 2 runs (15 atoms, 48 k-points, bands at 7 k-points, spin-polarised): 2.4 to 3.3 min each on 16 vCPUs (AMD EPYC).", "PBEsol+U single point, 2 runs (15 atoms, 3×3×3 k-mesh, spin-polarised): 14 to 15 s each on 4 vCPUs (Intel Xeon).", "PBEsol+U search for the lowest filling of the orbitals (15 atoms, 3×3×3 k-mesh, spin-polarised, light settings): 5.8 min on 4 vCPUs (Intel Xeon).", "r²SCAN single point with independent-particle optics, 2 runs (15 atoms, 210 k-points, spin-polarised): 51 s (1 k-point for the optics, 30 empty bands) and 15 min (57 empty bands, k·p interpolation between the k-points) on 16 vCPUs (Intel Xeon).", "Together these used 6.3 vCPU-hours."]}}